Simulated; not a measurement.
{"title": "Ga(C₂H₅)₃(g) → Ga(C₂H₅)₂* + C₂H₅*, at two bonded surface atoms (bare In and bare P) on InP(111)A-2×2", "sort": "dissociative adsorption", "process": "epitaxy on InP from the vapour, or its doping, pretreatment or contamination", "equation": "Ga(C₂H₅)₃(g) → Ga(C₂H₅)₂* + C₂H₅*", "surface": "InP(111)A-2×2: one In vacancy in each 2×2 unit. It is clean. The site is two bonded surface atoms (In and P), which are bare. In the equation, * marks a group on the surface.", "molecules": ["triethylgallium"], "series": [{"series": "dissociative adsorption, as the face changes (reaction: Ga(C₂H₅)₃(g) → Ga(C₂H₅)₂* + C₂H₅*; crystal: InP; cover of the other sites: none)", "what_changes": "the face", "here": "(111)A-2×2, at two bonded surface atoms (bare In and bare P)"}, {"series": "dissociative adsorption, as the reaction changes (crystal: InP; face: (111)A-2×2; cover of the other sites: none; at two bonded surface atoms (bare In and bare P))", "what_changes": "the reaction", "here": "Ga(C₂H₅)₃(g) → Ga(C₂H₅)₂* + C₂H₅*"}, {"series": "dissociative adsorption, as the crystal changes (reaction: Ga(C₂H₅)₃(g) → Ga(C₂H₅)₂* + C₂H₅*; face: (111)A-2×2; cover of the other sites: none; site: two bonded surface atoms)", "what_changes": "the crystal", "here": "InP, at two bonded surface atoms (bare In and bare P)"}], "method": {"slab": "The slab has 8 atomic layers, and was built at the bulk's r²SCAN+rVV10 lattice constants. Its lowest two layers are held, as is the underside's ending of H on three dangling bonds in four. The top's reconstruction and cover were chosen, and weren't tested against others. For this record DFT relaxed all but the 33 held atoms of the slab's 102 (In₄₅P₄₈H₉), in a periodic cell of 14.42 by 14.42 Å at 60° (1.80 nm²) that is 30 Å high.", "dft": "Plane-wave PAW DFT in our DFT code, with a cutoff of 510 eV (around which the plane waves fade out), a 2×2 mesh of k-points shifted from Γ by 0.5 and 0.5 of a step, Gaussian smearing of 0.02 eV and a dipole correction. Each gas is one molecule in a box, at the same cutoff. Structures were converged on r²SCAN+rVV10's own forces, to 0.03 eV/Å unless a doubt says otherwise, by our optimiser, in which a learned potential only chooses the next point. Each energy is then a single point with a search for lower electronic states, magnetic ones included. The values in HSE06-D3(BJ), rev-vdW-DF2, RPBE and ωB97M-V are such single points on r²SCAN+rVV10's structures, and not those methods' own minima or saddles. RPBE has no dispersion term, so can put a state that dispersion binds, as it does a large adsorbed molecule, far too high.", "search": "Paths were searched with the potential PET-MAD (PET-MAD-S 1.6, learned from r²SCAN without spin), with D3(BJ) added. From 2 choices of reacting atoms it relaxed 112 poses with the bonds half made, tried to climb from 16 of them to saddles, and drove the bonds from 10 other starts, and found 22 paths, repeats included. The choices were of these sorts: Ga(C₂H₅)₂ goes to the In atom and C₂H₅ to the P atom; Ga(C₂H₅)₂ goes to the P atom and C₂H₅ to the In atom. 3 of the lowest paths were then tried in DFT. The record gives one that runs downhill from the gas if there is one, and otherwise the lowest, preferring those without side reactions. Each saddle has a negative curvature in DFT, and was followed down on both sides. A lower path, or another reaction altogether, may exist. Any barrier between the gas and the path's start wasn't searched for in DFT.", "zero_point_terms": "They are harmonic, from the vibrations of 20 atoms at and around the reacting bonds, with all the others held. Each is for r²SCAN+rVV10's own states, and needn't suit a method whose value is between others. None is given for a value whose free molecule isn't wholly among those atoms.", "warnings": "The optimiser's points go through the program's interface for dynamics, which can warn of a trajectory's energy whenever the search jumps to an unrelated structure. A real change of electronic state at a given structure shows against its single point, and is then listed as a doubt."}, "known_errors": ["This sort of step missed our check against measurements. Against 3 measured activation energies of hydrides' and HCl's sticking on Si(001) and Ge(001), with zero-point terms added and the lowest of our mechanisms for each, r²SCAN+rVV10 was off by 0.33 eV on average (98% of their mean size), and too low in each. On the same structures the error was 0.26 eV (77%) in HSE06-D3(BJ), 0.21 eV (62%) in rev-vdW-DF2, 0.19 eV (57%) in RPBE. An apparent activation energy of sticking is only a rough measure of the saddle's energy from the gas.", "In 94 random steps of this kind, a second search with two to four times the tries found a path more than 0.1 eV lower, or one with no barrier, in 6, where barriers averaged 1.0 eV. Six slower ones hadn't ended, and neither search can find a mechanism that wasn't among its routes.", "On our structures, mostly of non-metals, VASP's single points repeated 133 of r²SCAN+rVV10's barriers to 0.008 eV on average (1% of their mean size), and 159 reaction energies to 0.012 eV (1%). A finer k-mesh moved such values by under 0.01 eV on average (under 1%), and by 0.17 eV at most.", "Energies are electronic ones, extrapolated to no smearing, with no zero-point, thermal or entropy terms and no spin–orbit coupling. They hold for this slab and coverage, and the slab's size wasn't varied for this case."], "reacting_bonds": {"site_and_mechanism": "Ga(C₂H₅)₂ goes to the P atom and C₂H₅ to the In atom", "bonds_to_form": ["Ga103–P13", "C104–In4"], "bonds_to_break": ["Ga103–C104"]}, "outcome": "One saddle was found on the path.", "values": [{"quantity": "barrier", "definition": "The energy of the saddle less that of the path's start.", "eV": {"r²SCAN+rVV10": 0.11, "HSE06-D3(BJ)": 0.12, "rev-vdW-DF2": 0.16, "RPBE": 0.18, "ωB97M-V": 0.17}, "agreement": "The slab's 4 methods with dispersion span 0.06 eV, or 55% of r²SCAN+rVV10's value.", "zero_point_term_to_add_eV": {"r²SCAN+rVV10": 0.02}}, {"quantity": "saddle's energy from the gas", "definition": "The energy of the saddle less that of the reactants apart. It's negative where the saddle lies below the gas's level.", "eV": {"r²SCAN+rVV10": -0.9, "HSE06-D3(BJ)": -1.03, "rev-vdW-DF2": -0.63, "RPBE": 0.57, "ωB97M-V": -0.88}, "agreement": "The slab's 4 methods with dispersion agree on the sign, and span 0.40 eV, or 44% of r²SCAN+rVV10's value. RPBE, without dispersion, has the opposite sign to r²SCAN+rVV10."}, {"quantity": "reverse barrier", "definition": "The energy of the saddle less that of the path's end.", "eV": {"r²SCAN+rVV10": 0.73, "HSE06-D3(BJ)": 0.8, "rev-vdW-DF2": 0.68, "RPBE": 0.65, "ωB97M-V": 0.7}, "agreement": "The slab's 4 methods with dispersion span 0.12 eV, or 16% of r²SCAN+rVV10's value.", "zero_point_term_to_add_eV": {"r²SCAN+rVV10": 0.0}}, {"quantity": "largest rise", "definition": "Each method's own largest rise from one state to a later one, between the reactants and the products, among the states that it calculated. In r²SCAN+rVV10 it's from the path's start to the saddle.", "eV": {"r²SCAN+rVV10": 0.11, "HSE06-D3(BJ)": 0.12, "rev-vdW-DF2": 0.16, "RPBE": 0.57, "ωB97M-V": 0.17}, "agreement": "The slab's 4 methods with dispersion span 0.06 eV, or 55% of r²SCAN+rVV10's value.", "zero_point_term_to_add_eV": {"r²SCAN+rVV10": 0.02}}, {"quantity": "adsorption energy", "definition": "The energy of the path's start less that of the reactants apart. It's negative where the gas binds, before it reacts. Only places near the reacting sites were searched.", "eV": {"r²SCAN+rVV10": -1.01, "HSE06-D3(BJ)": -1.16, "rev-vdW-DF2": -0.8, "RPBE": 0.39, "ωB97M-V": -1.05}, "agreement": "The slab's 4 methods with dispersion agree on the sign, and span 0.36 eV, or 36% of r²SCAN+rVV10's value. RPBE, without dispersion, has the opposite sign to r²SCAN+rVV10."}, {"quantity": "reaction energy", "definition": "The energy of the path's end less that of the reactants apart. It's negative where the step releases energy. The product is the minimum in which this path ends, and may not be the lowest.", "eV": {"r²SCAN+rVV10": -1.63, "HSE06-D3(BJ)": -1.84, "rev-vdW-DF2": -1.31, "RPBE": -0.08, "ωB97M-V": -1.59}, "agreement": "The slab's 4 methods with dispersion agree on the sign, and span 0.53 eV, or 33% of r²SCAN+rVV10's value. RPBE, without dispersion, has the same sign as r²SCAN+rVV10."}, {"quantity": "reaction energy to the lowest product found", "definition": "The same equation's energy, to the lowest product of a separate search over sites and conformers, which a learned potential proposed and DFT relaxed. No path to that product was calculated. This case's series take this value. Its route or site, before it relaxed: Ga(C₂H₅)₂ goes to the P atom and C₂H₅ to the In atom. In it In4 is bonded to C104, P17, P13 and P14; P13 is bonded to Ga103, In3, In25 and In4; Ga103 is bonded to C111, C118, P13 and P21; C104 is bonded to H109, H110, C105 and In4.", "eV": {"r²SCAN+rVV10": -1.7, "HSE06-D3(BJ)": -1.9, "rev-vdW-DF2": -1.36, "RPBE": -0.09, "ωB97M-V": -1.64}, "agreement": "The slab's 4 methods with dispersion agree on the sign, and span 0.54 eV, or 32% of r²SCAN+rVV10's value. RPBE, without dispersion, has the same sign as r²SCAN+rVV10."}], "rate_constants": {"about": "log₁₀ of rates in s⁻¹ over one saddle at one site, by harmonic transition-state theory. Each takes its method's energies, and r²SCAN+rVV10's quantum vibrations of the atoms that the zero-point terms cover, with those under 50 cm⁻¹ raised to that. The spread is that of the methods with dispersion. It isn't the whole error, since tunnelling, other paths, anharmonic motion and the other atoms' entropy are left out. None is given where a barrier is too low for the theory, or from a molecule that the method binds by under 3kT. They haven't been checked against measurements, and aren't rates of growth or etching.", "tables": [{"of": "From the path's start over the saddle. The molecule can desorb instead, so this doesn't rank gases by how readily they react.", "rates": [{"celsius": 400, "log10_per_second": {"r²SCAN+rVV10": 11.0, "HSE06-D3(BJ)": 11.0, "rev-vdW-DF2": 10.7, "RPBE": null, "ωB97M-V": 10.6}, "spread_in_decades": 0.4}, {"celsius": 550, "log10_per_second": {"r²SCAN+rVV10": 11.2, "HSE06-D3(BJ)": 11.2, "rev-vdW-DF2": 10.9, "RPBE": null, "ωB97M-V": 10.9}, "spread_in_decades": 0.3}, {"celsius": 700, "log10_per_second": {"r²SCAN+rVV10": 11.3, "HSE06-D3(BJ)": 11.3, "rev-vdW-DF2": 11.1, "RPBE": null, "ωB97M-V": 11.1}, "spread_in_decades": 0.2}]}, {"of": "Backwards from the path's end over the saddle.", "rates": [{"celsius": 400, "log10_per_second": {"r²SCAN+rVV10": 6.6, "HSE06-D3(BJ)": 6.1, "rev-vdW-DF2": 7.0, "RPBE": 7.2, "ωB97M-V": 6.8}, "spread_in_decades": 0.9}, {"celsius": 550, "log10_per_second": {"r²SCAN+rVV10": 7.6, "HSE06-D3(BJ)": 7.2, "rev-vdW-DF2": 7.9, "RPBE": 8.1, "ωB97M-V": 7.8}, "spread_in_decades": 0.7}, {"celsius": 700, "log10_per_second": {"r²SCAN+rVV10": 8.3, "HSE06-D3(BJ)": 7.9, "rev-vdW-DF2": 8.6, "RPBE": 8.7, "ωB97M-V": 8.4}, "spread_in_decades": 0.7}]}]}, "states": {"about": "All of these are r²SCAN+rVV10's, unless a key names another method. An atom's number is its place in the cell, and a bonded neighbour is any atom within about 1.3 times the sum of the covalent radii, which at a saddle can be a mere contact. Energies count from the surface before the step, with any arriving gas far away. An imaginary wavenumber is from DFT's curvature along a direction that the optimiser's model gave, so its size is a lower limit. A slab's gap and edges are those of the whole thin slab at its k-points, surface states and underside included, so they aren't the material's own. Those points omit Γ, so they can overstate even the slab's gap, and serve only to compare states. Where a molecule has no bound empty level, its LUMO is a state of its box. The dipole is the whole cell's, and is positive where its positive end is on top.", "in_order": [{"state": "the surface before the step", "is": "a minimum", "bonded_neighbours_Å": {"In4": "P13 2.50, P17 2.50, P14 2.59", "P13": "In3 2.50, In4 2.50, In25 2.60"}, "bader_charges_e": {"In4": 0.82, "P13": -0.75}, "gap_eV": {"r²SCAN+rVV10": 1.49, "HSE06-D3(BJ)": 1.88}, "band_edges_from_the_vacuum_eV": {"r²SCAN+rVV10": {"highest_filled": -4.51, "lowest_empty": -3.02}, "HSE06-D3(BJ)": {"highest_filled": -4.69, "lowest_empty": -2.81}}, "dipole_e_Å": 0.15}, {"state": "the arriving gas", "is": "a molecule of GaC₆H₁₅", "lengths_Å": {"Ga103–C104": 1.97}, "bonded_neighbours_Å": {"Ga103": "C111 1.97, C104 1.97, C118 1.97", "C104": "H109 1.09, H110 1.10, C105 1.53, Ga103 1.97"}, "bader_charges_e": {"Ga103": 1.27, "C104": -0.36}, "homo_lumo_gap_eV": {"r²SCAN+rVV10": 4.66, "HSE06-D3(BJ)": 5.38}}, {"state": "the path's start", "is": "a minimum", "energy_eV": -1.01, "lengths_Å": {"Ga103–P13": 2.68, "C104–In4": 3.04, "Ga103–C104": 2.03}, "bonded_neighbours_Å": {"In4": "P17 2.50, P13 2.51, P14 2.59", "P13": "In4 2.51, In3 2.51, In25 2.62, Ga103 2.68", "Ga103": "C111 1.98, C118 2.00, C104 2.03, P13 2.68", "C104": "H110 1.10, H109 1.10, C105 1.53, Ga103 2.03"}, "bader_charges_e": {"In4": 0.9, "P13": -0.86, "Ga103": 1.24, "C104": -0.37, "sum over the atoms from the gas": -0.15}, "gap_eV": {"r²SCAN+rVV10": 1.52, "HSE06-D3(BJ)": 1.91}, "dipole_e_Å": 0.05}, {"state": "the saddle", "is": "a saddle", "energy_eV": -0.9, "lengths_Å": {"Ga103–P13": 2.42, "C104–In4": 2.36, "Ga103–C104": 2.46}, "angles_deg": {"C104–Ga103–P13": 106, "Ga103–C104–In4": 76}, "imaginary_wavenumber_per_cm": 55, "bonded_neighbours_Å": {"In4": "C104 2.36, P17 2.52, P13 2.58, P14 2.63, Ga103 2.96", "P13": "Ga103 2.42, In3 2.51, In4 2.58, In25 2.59", "Ga103": "C111 1.97, C118 1.99, C104 2.46, P13 2.42, In4 2.96", "C104": "H110 1.10, H109 1.10, C105 1.53, In4 2.36, Ga103 2.46"}, "bader_charges_e": {"In4": 0.96, "P13": -0.96, "Ga103": 1.21, "C104": -0.41, "sum over the atoms from the gas": -0.04}, "gap_eV": {"r²SCAN+rVV10": 1.53, "HSE06-D3(BJ)": 1.92}, "dipole_e_Å": 0.28}, {"state": "the path's end", "is": "a minimum", "energy_eV": -1.63, "lengths_Å": {"Ga103–P13": 2.43, "C104–In4": 2.19, "Ga103–C104": 4.24}, "bonded_neighbours_Å": {"In4": "C104 2.19, P17 2.56, P13 2.62, P14 2.64", "P13": "Ga103 2.43, In3 2.49, In25 2.58, In4 2.62", "Ga103": "C111 1.99, C118 2.03, P13 2.43, P21 2.51", "C104": "H109 1.09, H110 1.09, C105 1.52, In4 2.19"}, "bader_charges_e": {"In4": 1.02, "P13": -0.94, "Ga103": 1.15, "C104": -0.3, "sum over the atoms from the gas": -0.09}, "gap_eV": {"r²SCAN+rVV10": 1.53, "HSE06-D3(BJ)": 1.92}, "dipole_e_Å": 0.06, "other_bonds_since_the_reactants": "P21–Ga103 formed"}]}, "structures": {"about": "Positions in Å of the reacting groups and the atoms that hold them, with the vacuum along +z. The slab is periodic in its plane, so two bonded atoms may be printed a cell apart. The minima and saddles are r²SCAN+rVV10's.", "the path's start": "In3 13.17 2.23 17.85; In4 9.80 4.23 17.86; P13 10.69 1.88 17.72; P14 7.22 4.17 17.63; P17 10.68 6.56 17.70; P21 10.69 -1.81 17.71; In25 10.76 2.03 15.11; Ga103 10.37 1.97 20.38; C104 10.32 3.95 20.84; C105 11.70 4.60 20.92; H106 11.66 5.66 21.18; H107 12.32 4.10 21.67; H108 12.25 4.51 19.97; H109 9.62 4.60 20.30; H110 9.87 3.91 21.84; C111 8.73 1.00 20.93; C112 8.85 -0.52 20.98; H113 7.93 -1.00 21.32; H114 9.10 -0.93 20.00; H115 9.65 -0.84 21.67; H116 8.49 1.40 21.92; H117 7.90 1.29 20.28; C118 12.15 1.18 20.80; C119 12.34 0.98 22.30; H120 13.31 0.55 22.56; H121 12.25 1.93 22.85; H122 11.57 0.31 22.71; H123 12.25 0.22 20.27; H124 12.96 1.83 20.43", "the saddle": "In3 13.24 2.25 17.81; In4 9.80 4.27 18.23; P13 10.76 1.95 17.63; P14 7.25 4.17 17.63; P17 10.69 6.56 17.70; P21 10.68 -1.80 17.72; In25 10.73 2.05 15.04; Ga103 10.28 1.94 20.00; C104 9.81 4.28 20.59; C105 10.99 5.12 21.07; H106 10.89 5.40 22.12; H107 11.95 4.60 20.97; H108 11.07 6.05 20.50; H109 8.90 4.88 20.56; H110 9.56 3.54 21.36; C111 8.71 1.07 20.83; C112 8.90 -0.44 21.00; H113 8.06 -0.89 21.53; H114 8.98 -0.93 20.03; H115 9.81 -0.67 21.56; H116 8.60 1.54 21.82; H117 7.80 1.29 20.28; C118 12.06 1.80 20.86; C119 12.01 1.86 22.38; H120 12.99 1.72 22.84; H121 11.62 2.82 22.73; H122 11.35 1.09 22.79; H123 12.47 0.83 20.53; H124 12.74 2.57 20.47", "the path's end": "In3 13.26 2.26 17.80; In4 9.72 4.21 18.52; P13 10.79 1.96 17.72; P14 7.24 4.17 17.63; P17 10.68 6.46 17.76; P21 10.79 -1.86 17.70; In25 10.77 2.02 15.14; Ga103 10.64 0.10 19.28; C104 9.82 4.00 20.70; C105 11.27 4.04 21.17; H106 11.37 3.90 22.25; H107 11.87 3.25 20.69; H108 11.74 5.00 20.92; H109 9.24 4.81 21.16; H110 9.34 3.06 20.97; C111 9.06 0.02 20.49; C112 8.62 -1.41 20.79; H113 7.81 -1.45 21.52; H114 8.27 -1.91 19.88; H115 9.44 -2.01 21.19; H116 9.39 0.51 21.41; H117 8.23 0.61 20.09; C118 12.33 -0.05 20.39; C119 12.05 0.17 21.88; H120 12.96 0.10 22.48; H121 11.61 1.15 22.07; H122 11.35 -0.58 22.27; H123 12.79 -1.03 20.25; H124 13.10 0.66 20.06"}, "run_times": ["relaxations with the learned potential PET-MAD and D3(BJ) (102 atoms): 43 s on 8 vCPUs (AMD EPYC).", "search for the step's paths with the learned potential PET-MAD and D3(BJ) (124 atoms): 1,740 s on 16 vCPUs (Intel Xeon).", "r²SCAN+rVV10 relaxation in our DFT code, with the learned potential PET-MAD choosing the steps, 7 runs (102 to 124 atoms): 49 to 242 s each on 16 vCPUs (AMD EPYC, Intel Xeon).", "r²SCAN+rVV10 single point in our DFT code, with a search for lower electronic states, 10 runs (102 to 124 atoms): 159 to 435 s each on 16 vCPUs (AMD EPYC, AMD EPYC 9755, Intel Xeon 6975P-C).", "r²SCAN+rVV10 relaxation of a molecule in our DFT code, with the learned potential PET-MAD choosing the steps (22 atoms): 70 s on 8 vCPUs (AMD EPYC).", "r²SCAN+rVV10 single point of a molecule in our DFT code, with a search for lower electronic states (22 atoms): 33 s on 8 vCPUs (AMD EPYC).", "r²SCAN+rVV10 search for saddles and their ends in our DFT code, with the learned potential PET-MAD choosing the steps (124 atoms): 1,515 s on 16 vCPUs (AMD EPYC).", "search for the lowest product with the learned potential PET-MAD and D3(BJ) (124 atoms): 656 s on 16 vCPUs (AMD EPYC).", "rev-vdW-DF2 single point in our DFT code, with a search for lower electronic states, 2 runs (102 to 124 atoms): 98 to 135 s each on 16 vCPUs (AMD EPYC).", "RPBE single point in our DFT code, with a search for lower electronic states, 2 runs (102 to 124 atoms): 91 to 123 s each on 16 vCPUs (AMD EPYC).", "HSE06-D3(BJ) single point in our DFT code, with a search for lower electronic states (124 atoms): 38 s on one H100.", "ωB97M-V single point in our DFT code, with a search for lower electronic states (124 atoms): 122 s on one H100.", "rev-vdW-DF2 single point of a molecule in our DFT code, with a search for lower electronic states (22 atoms): 21 s on 8 vCPUs (AMD EPYC).", "RPBE single point of a molecule in our DFT code, with a search for lower electronic states (22 atoms): 14 s on 8 vCPUs (AMD EPYC).", "HSE06-D3(BJ) single point of a molecule in our DFT code, with a search for lower electronic states (22 atoms): 16 s on one H200.", "ωB97M-V single point of a molecule in our DFT code, with a search for lower electronic states (22 atoms): 17 s on one H200.", "HSE06-D3(BJ) single point in our DFT code, with a search for lower electronic states (102 atoms): 28 s on one H200.", "ωB97M-V single point in our DFT code, with a search for lower electronic states (102 atoms): 105 s on one H200.", "rev-vdW-DF2 single points on 3 structures in our DFT code, with a search for lower electronic states (124 atoms): 743 s on 16 vCPUs (Intel Xeon).", "RPBE single points on 3 structures in our DFT code, with a search for lower electronic states (124 atoms): 772 s on 16 vCPUs (Intel Xeon).", "HSE06-D3(BJ) single points on 3 structures in our DFT code, with a search for lower electronic states (124 atoms): 99 s on one H100.", "ωB97M-V single points on 3 structures in our DFT code, with a search for lower electronic states (124 atoms): 8,728 s on 32 vCPUs (AMD EPYC).", "r²SCAN+rVV10 force constants by finite differences in our DFT code, 4 runs (102 to 124 atoms): 668 to 5,443 s each on 16 vCPUs (AMD EPYC, Intel Xeon).", "r²SCAN+rVV10 force constants by finite differences in our DFT code (22 atoms): 732 s on 8 vCPUs (AMD EPYC)."]}